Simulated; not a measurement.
{"formula": "Sc5ZrPt4", "space_group": "P4/mmm", "property": "optical response and colour of a metal", "method": {"name": "r²SCAN", "program": "dft", "known_error": "In our tests on 21 metals, its reflectance near 633 nm missed the measured one by 4 percentage points in the median, but by 19 to 28 in copper, TiN and AuAl₂, and in an earlier test by 38 in VN."}, "notes": ["The spectrum is that of independent particles, without local fields or spin–orbit coupling. The free electrons' damping isn't calculated, but taken as 0.1 eV. The transitions between bands are smeared by 0.1 eV, and their lifetimes, which would smooth peaks and dips, are left out.", "A reflectance is a flat surface's at normal incidence, and the colour is that of its mirror reflection in daylight. They and ε are means over polarisations. The film is free-standing and has that mean ε, and the sunlight is AM1.5G. The sphere is far smaller than the wavelength, and a value for a range is a mean over photon energy.", "The lowest plasmon is taken as the first energy at which ε₁ rises through zero with an ε₂ under 2, or under 5 if that zero is sharp. The strongest peak of energy loss can lie far higher. Over 8 eV ε₁ often grazes zero, so the plasmon can be many eV wide, and another zero could have counted. Its energy hasn't been tested against measurement."], "structure": {"cell": {"a": 3.288, "c": 17.484}, "sites": [["Sc", "1a", 0, 0, 0], ["Sc", "2g", 0, 0, 0.1881], ["Sc", "2g", 0, 0, 0.3732], ["Zr", "1d", 0.5, 0.5, 0.5], ["Pt", "2h", 0.5, 0.5, 0.0946], ["Pt", "2h", 0.5, 0.5, 0.2812]], "relaxed_in": "r²SCAN", "starting_structure": "a calculated one from the Alexandria database"}, "values": {"unscreened_plasma_energy_of_free_electrons_eV": 5.21, "least_unscreened_plasma_energy_over_polarisations_eV": 2.98, "polarisation_of_plasmon_and_onset": "across c", "lowest_plasmon_eV": 12.39, "interband_onset_eV": null, "reflectance_percent": {"450 nm": 37, "550 nm": 57, "633 nm": 66, "650 nm": 66}, "permittivity_at_633_nm": {"ε1": -9.1, "ε2": 11}, "interband_ε2": {"0.5 eV": 85, "0.75 eV": 41, "1 eV": 37, "1.25 eV": 23, "1.5 eV": 16, "2 eV": 10, "3 eV": 4.8, "5 eV": 17}, "plasmonic_quality_−ε1/ε2_at_633_nm": 0.81, "colour_CIELAB": {"L*": 80, "a*": 1, "b*": 21, "C*": 21}, "sunlight_absorbed_by_an_opaque_piece_percent": 35, "daylight_through_a_10_nm_film_percent": 44, "width_of_hyperbolic_range_eV": 0.0, "absorption_of_a_small_sphere_in_water_um2_per_um3": {"400 to 700 nm": 31, "700 to 1350 nm": 4.8}, "mean_interband_ε2_from_800_to_2500_nm": 36}, "ground_state": {"method": "r²SCAN", "program": "dft", "energy_above_hull_meV_per_atom": 94, "magnetic_order": "none"}, "notes_on_the_results": {"notes": ["The free electrons' plasma energy is 5.21 eV (6.0 across c and 3.0 along c). The plasmon is given for light polarised across c, where the crystal conducts best. That polarisation's ε₁ first rises through zero at 2.81 eV, but with an ε₂ of 5.7 that is too damped to count as a plasmon. The lowest zero that is sharp, or has little loss, is the plasmon at 12.39 eV.", "Up to 8 eV, the mean ε₂ of the transitions between bands has a local peak of 17 at 4.9 eV. For light polarised across c, the ε₂ of the transitions between bands is already over 1 at 0.3 eV, the lowest energy that is looked at, so no onset is given. A clear window, in which it stays under 1 just above the plasmon, is looked for only where the plasmon lies under 5 eV.", "At 633 nm, depending on the polarisation, it reflects 67% across c and 63% along c, a contrast of 4 points.", "Between 0.5 and 5 eV, a small sphere of it in water absorbs with its most prominent peak at 2.68 eV, where its cross-section for each volume is 44 μm² per μm³ and ε is −2.8 + 5.8i for the polarisation that absorbs most. The sphere's plasmon needs ε₁ near −3.5 and a small ε₂.", "From 2.81 eV to 2.93 eV, ε₁ is negative for one polarisation and positive for another, and that is the widest of several such stretches. But to count as hyperbolic it has to be larger in size than ε₂ in both, and no such range is 0.05 eV wide. Within that stretch it comes nearest at 2.90 eV, where ε is 0.31 + 5.5i across c and −0.27 + 5.0i along c."]}, "run_times": {"this_property": ["r²SCAN single point with independent-particle optics (10 atoms, 507 k-points, 180 bands, k·p interpolation between the k-points): 3.1 min on 4 vCPUs (Intel Xeon)."]}}